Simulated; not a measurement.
{"formula": "Na2TbInCl6", "space_group": "R3", "property": "band gap", "method": {"name": "HSE06, without phonons or spin–orbit coupling", "program": "our DFT code"}, "notes": ["Real 4f levels can lie within the gap, and absorb light below it.", "The gap with spin–orbit coupling isn't calculated, since our PAW files with 4f electrons in the core are only scalar-relativistic.", "Spin–orbit coupling, which is left out, may narrow this gap.", "Coordinates of k are in the reciprocal axes of the conventional cell.", "The remaining notes are on the crystal's structure and ground state.", "Tb is calculated as trivalent, with its 4f electrons held in the core, so their moment and levels are left out. Its PAW file is pslibrary's, regenerated with an added f projector that was set by agreement with VASP."], "structure": {"cell": {"a": 7.073, "c": 19.082}, "sites": [["Na", "3a", 0, 0, 0], ["Na", "3a", 0, 0, 0.4824], ["Tb", "3a", 0, 0, 0.6787], ["In", "3a", 0, 0, 0.2042], ["Cl", "9b", 0.008, 0.3283, 0.748], ["Cl", "9b", 0.0203, 0.6038, 0.2543]], "relaxed_in": "r²SCAN+rVV10", "starting_structure": "a calculated one from the Alexandria database"}, "values": {"band_gap_eV": 4.6, "gap_type": "direct", "valence_top_at": "zone-boundary point k = (0, 0, 1.5)", "conduction_bottom_at": "zone-boundary point k = (0, 0, 1.5)", "least_direct_gap_eV": 4.6, "band_gap_with_spin_orbit_eV": null}, "ground_state": {"method": "r²SCAN+rVV10", "program": "our DFT code", "energy_above_hull_meV_per_atom": 38, "band_gap_eV": 3.98, "magnetic_order_without_4f_moments": "none"}, "notes_on_the_results": {"on_the_method": {"known_error": "In our tests on ten ionic halides to which it gave 4 to 6 eV, HSE06 was 1.1 to 2.6 eV narrower than the measured band gap."}}, "run_times": {"this_property": ["Our DFT code, HSE06 single point with band energies (10 atoms, 25 k-points, bands at 3 k-points): 66 s on 16 vCPUs (Intel Xeon)."]}}